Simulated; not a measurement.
{"material": "amorphous Ga₀.₈La₀.₂O₀.₉₁N₀.₃₉ on GaN", "family": "amorphous insulators on GaN and silicon carbide", "design": {"channel": "GaN", "host": "Ga", "guest": "La", "share": 0.2, "nitrogen": 0.3}, "what": "one cell of amorphous Ga₀.₈La₀.₂O₀.₉₁N₀.₃₉", "formula": "Ga40La10N20O45", "method": "Quenched from the melt with the learned potential PET-MAD, which also gave the vibrations, and relaxed with its cell in r²SCAN (our DFT code). The gap with vibrations is from one snapshot, so its difference from the gap at rest is noisy. A gap is at Γ. It passes over one filled level for every 20 anions, and up to as many empty ones that are spread over fewer than ten atoms. The optical permittivity is from r²SCAN in VASP.", "check_against_measurements": {"summary": "Barriers for holes were compared with 18 photoemission values from three groups, mostly of simple oxides on GaN. A change of insulator within one group's values was 0.63 eV off, against 1.03 eV for predicting no change, but among the metal oxides alone it was hardly better than predicting no change. Barriers for electrons failed the same check (1.6 eV off, no better than no change), and oxynitrides, the interface's own dipole and the other properties are unchecked.", "properties": {"barrier for holes": {"bar": "missed, with an error in a change of 0.63 eV, where 0.5 was allowed and predicting no change gives 1.03", "least_change_taken_as_resolved": "0.65 eV"}}, "failed": {"barrier for electrons": "an error in a change of 1.63 eV, against a bar of 0.50 and 1.60 for predicting no change"}}, "known_limit": "Against 12 measured cases on GaN and SiC, ten of this method's conduction edges were within about 0.8 eV, as often high as low. MgO's was about 3 eV too low, and that of an oxide of Al and Ti 1.5 eV too high. So a change in the barrier for electrons between insulators was no better than predicting none.", "caveats": ["By our own rule, a cell is partly crystallised if its cations' strongest Bragg peak is over half a perfect crystal's. Glassy ones have 0.15 to 0.4 of it, and some lie between.", "The hybrid's gaps of these glasses can miss those of real films by about 2 eV either way. Silica's is 9.9 eV against a measured 8.9 (Afanas'ev and Stesmans, 2000), and MgO's barriers on GaN are 2.3 eV for holes and 0.1 for electrons, against a measured 1.2 and 2.8 (Supardan and colleagues, 2019)."], "quench_ps": 13.8, "partly_crystallised": false, "density_g_cm3": 5.265, "optical_permittivity_zz": 3.944, "gap_ev": {"r2scan": 2.38, "hse06": 3.275, "dielectric_dependent_pbe0": 4.026, "dielectric_dependent_pbe0_with_vibrations": 3.758}, "cations": {"Ga": {"anions_around": 4.125, "median_bond_angstrom": 1.902}, "La": {"anions_around": 6.3, "median_bond_angstrom": 2.501}}, "largest_force_left_ev_angstrom": 0.034, "structure_from_learned_potential": {"lattice_angstrom": [[11.783, 0.0, 0.0], [0.0, 11.783, 0.0], [0.0, 0.0, 11.783]], "sites_fractional": [["Ga", 0.46, 0.6244, 0.3243], ["Ga", 0.0132, 0.5022, 0.9878], ["Ga", 0.1736, 0.4908, 0.7828], ["Ga", 0.6813, 0.1722, 0.3777], ["Ga", 0.5489, 0.3807, 0.4583], ["O", 0.2568, 0.5263, 0.5461], ["O", 0.3073, 0.1547, 0.4896], ["N", 0.5087, 0.4724, 0.331], ["Ga", 0.9541, 0.0303, 0.0396], ["La", 0.1399, 0.298, 0.1447], ["O", 0.3909, 0.0523, 0.2565], ["N", 0.0301, 0.7808, 0.2825], ["Ga", 0.6028, 0.2073, 0.7985], ["O", 0.476, 0.0316, 0.6061], ["O", 0.9192, 0.7408, 0.7165], ["O", 0.8817, 0.1446, 0.9493], ["O", 0.2814, 0.7316, 0.0432], ["O", 0.2578, 0.3708, 0.717], ["O", 0.4715, 0.2308, 0.7219], ["Ga", 0.7988, 0.9689, 0.5088], ["O", 0.5154, 0.3298, 0.1631], ["Ga", 0.7183, 0.9612, 0.1778], ["Ga", 0.1109, 0.591, 0.5586], ["Ga", 0.9901, 0.8047, 0.8463], ["La", 0.9729, 0.1051, 0.3182], ["La", 0.3531, 0.5158, 0.0009], ["Ga", 0.5154, 0.7106, 0.589], ["N", 0.0209, 0.6489, 0.9156], ["O", 0.0507, 0.518, 0.4303], ["Ga", 0.7672, 0.7757, 0.6842], ["O", 0.9431, 0.1109, 0.7058], ["Ga", 0.3975, 0.1726, 0.3471], ["Ga", 0.6586, 0.6539, 0.8931], ["O", 0.5127, 0.6875, 0.179], ["O", 0.7063, 0.7913, 0.8305], ["N", 0.4654, 0.7306, 0.4422], ["N", 0.7243, 0.8154, 0.2503], ["Ga", 0.6266, 0.0004, 0.6619], ["N", 0.1562, 0.7486, 0.53], ["Ga", 0.4446, 0.7551, 0.0458], ["O", 0.7265, 0.5407, 0.2184], ["Ga", 0.2404, 0.0118, 0.5064], ["N", 0.3928, 0.7884, 0.6896], ["Ga", 0.2239, 0.8118, 0.6695], ["Ga", 0.6514, 0.4051, 0.2233], ["N", 0.7581, 0.5557, 0.7943], ["O", 0.41, 0.3538, 0.5379], ["O", 0.8996, 0.8843, 0.432], ["N", 0.4897, 0.5604, 0.6803], ["Ga", 0.1866, 0.7121, 0.9134], ["Ga", 0.654, 0.5398, 0.6539], ["O", 0.646, 0.9416, 0.5119], ["O", 0.3013, 0.6571, 0.3135], ["O", 0.9474, 0.2342, 0.1636], ["O", 0.4413, 0.3629, 0.9462], ["O", 0.6726, 0.4245, 0.5471], ["Ga", 0.4182, 0.6628, 0.7892], ["La", 0.8763, 0.4025, 0.4477], ["O", 0.2795, 0.1959, 0.0584], ["O", 0.71, 0.3204, 0.087], ["N", 0.5029, 0.6582, 0.9285], ["O", 0.6847, 0.9617, 0.0224], ["O", 0.0377, 0.2796, 0.3861], ["N", 0.2438, 0.975, 0.6589], ["N", 0.272, 0.6045, 0.8305], ["La", 0.5138, 0.9199, 0.3667], ["La", 0.3248, 0.2252, 0.8671], ["O", 0.7352, 0.7038, 0.0276], ["Ga", 0.7713, 0.8447, 0.9619], ["Ga", 0.5666, 0.2948, 0.0162], ["Ga", 0.4491, 0.1874, 0.5733], ["N", 0.044, 0.5126, 0.688], ["O", 0.8748, 0.9834, 0.1737], ["O", 0.5421, 0.1506, 0.9435], ["La", 0.1969, 0.3421, 0.481], ["O", 0.3337, 0.0115, 0.8716], ["O", 0.276, 0.4624, 0.1722], ["Ga", 0.3969, 0.3963, 0.2447], ["Ga", 0.4009, 0.9498, 0.727], ["Ga", 0.5443, 0.9918, 0.9509], ["Ga", 0.88, 0.8212, 0.2798], ["O", 0.0421, 0.4782, 0.136], ["N", 0.6749, 0.6885, 0.5967], ["O", 0.5491, 0.9574, 0.7985], ["La", 0.0114, 0.2755, 0.7919], ["O", 0.0884, 0.0512, 0.1135], ["N", 0.5342, 0.2125, 0.4316], ["N", 0.715, 0.1245, 0.7274], ["O", 0.6482, 0.3366, 0.8707], ["O", 0.2991, 0.2897, 0.3085], ["O", 0.7935, 0.9311, 0.6683], ["N", 0.9062, 0.387, 0.9404], ["Ga", 0.0614, 0.8454, 0.4266], ["Ga", 0.3707, 0.4638, 0.6409], ["Ga", 0.6788, 0.6803, 0.1775], ["Ga", 0.8448, 0.0409, 0.8062], ["N", 0.9046, 0.9233, 0.9153], ["O", 0.7287, 0.3186, 0.3327], ["O", 0.1448, 0.4145, 0.9255], ["O", 0.4614, 0.9091, 0.0545], ["N", 0.8117, 0.1265, 0.4673], ["N", 0.1447, 0.8402, 0.8204], ["O", 0.6494, 0.06, 0.2719], ["Ga", 0.7709, 0.4239, 0.8765], ["Ga", 0.9332, 0.5931, 0.7721], ["O", 0.1342, 0.1392, 0.85], ["O", 0.3169, 0.906, 0.4206], ["Ga", 0.8548, 0.2734, 0.0488], ["Ga", 0.1829, 0.0008, 0.8045], ["Ga", 0.8266, 0.1824, 0.6175], ["Ga", 0.3037, 0.7497, 0.4436], ["La", 0.1231, 0.6088, 0.2547], ["La", 0.2796, 0.0089, 0.097], ["O", 0.8909, 0.3235, 0.6254], ["O", 0.1015, 0.0003, 0.4345]]}, "structure_after_r2scan": {"lattice_angstrom": [[11.641, 0.002, -0.191], [0.002, 11.942, -0.005], [-0.191, -0.005, 11.75]], "sites_fractional": [["Ga", 0.4514, 0.6211, 0.3209], ["Ga", 0.0129, 0.4984, 0.9771], ["Ga", 0.1741, 0.4924, 0.775], ["Ga", 0.6778, 0.178, 0.3816], ["Ga", 0.5437, 0.384, 0.4586], ["O", 0.2535, 0.5286, 0.5482], ["O", 0.3061, 0.1548, 0.4878], ["N", 0.5026, 0.472, 0.3307], ["Ga", 0.9562, 0.0252, 0.0507], ["La", 0.1438, 0.2973, 0.1175], ["O", 0.3934, 0.0506, 0.2587], ["N", 0.0166, 0.774, 0.2867], ["Ga", 0.604, 0.2031, 0.8034], ["O", 0.4762, 0.0379, 0.6159], ["O", 0.922, 0.7417, 0.7115], ["O", 0.8783, 0.1392, 0.9667], ["O", 0.2871, 0.7286, 0.0356], ["O", 0.2507, 0.3669, 0.7102], ["O", 0.4769, 0.2398, 0.7184], ["Ga", 0.7915, 0.9737, 0.51], ["O", 0.518, 0.3399, 0.156], ["Ga", 0.7149, 0.9689, 0.1741], ["Ga", 0.1067, 0.5934, 0.5526], ["Ga", 0.9893, 0.8064, 0.8448], ["La", 0.9635, 0.1184, 0.3365], ["La", 0.3627, 0.5143, 0.9983], ["Ga", 0.5101, 0.7114, 0.5862], ["N", 0.0241, 0.6467, 0.9095], ["O", 0.0451, 0.5145, 0.4252], ["Ga", 0.7671, 0.7768, 0.6808], ["O", 0.9408, 0.1146, 0.7186], ["Ga", 0.3932, 0.1715, 0.3473], ["Ga", 0.6707, 0.6441, 0.8952], ["O", 0.508, 0.685, 0.1785], ["O", 0.7176, 0.7796, 0.8305], ["N", 0.4601, 0.7275, 0.4376], ["N", 0.7128, 0.8236, 0.247], ["Ga", 0.6276, 0.9929, 0.6672], ["N", 0.1519, 0.7494, 0.5259], ["Ga", 0.4486, 0.7542, 0.041], ["O", 0.723, 0.5454, 0.223], ["Ga", 0.2432, 0.0113, 0.5036], ["N", 0.391, 0.7874, 0.6868], ["Ga", 0.2209, 0.8118, 0.6661], ["Ga", 0.6559, 0.4077, 0.2262], ["N", 0.7646, 0.5478, 0.7921], ["O", 0.4063, 0.3565, 0.5374], ["O", 0.896, 0.9045, 0.4248], ["N", 0.4896, 0.5625, 0.6789], ["Ga", 0.1889, 0.7081, 0.9074], ["Ga", 0.6534, 0.5451, 0.6553], ["O", 0.6363, 0.9453, 0.508], ["O", 0.2897, 0.6556, 0.309], ["O", 0.9566, 0.2402, 0.1745], ["O", 0.4523, 0.3662, 0.9357], ["O", 0.6691, 0.4304, 0.5483], ["Ga", 0.4218, 0.6637, 0.7878], ["La", 0.8704, 0.4064, 0.474], ["O", 0.2927, 0.1963, 0.0515], ["O", 0.7185, 0.3195, 0.0969], ["N", 0.5113, 0.658, 0.9274], ["O", 0.6858, 0.9641, 0.0175], ["O", 0.0162, 0.2753, 0.4552], ["N", 0.2418, 0.9729, 0.6568], ["N", 0.2747, 0.6035, 0.8238], ["La", 0.5176, 0.9089, 0.3536], ["La", 0.3355, 0.2246, 0.8624], ["O", 0.7403, 0.7051, 0.033], ["Ga", 0.7704, 0.844, 0.9633], ["Ga", 0.5784, 0.299, 0.0139], ["Ga", 0.4511, 0.1888, 0.5725], ["N", 0.0375, 0.5121, 0.6791], ["O", 0.876, 0.9847, 0.1827], ["O", 0.541, 0.1505, 0.9448], ["La", 0.1975, 0.3497, 0.476], ["O", 0.3443, 0.0113, 0.8703], ["O", 0.2761, 0.4596, 0.1618], ["Ga", 0.3952, 0.3916, 0.2402], ["Ga", 0.4023, 0.9464, 0.7241], ["Ga", 0.5384, 0.9916, 0.9475], ["Ga", 0.8714, 0.8315, 0.2781], ["O", 0.0391, 0.4746, 0.1267], ["N", 0.6713, 0.6904, 0.5939], ["O", 0.5526, 0.9419, 0.8004], ["La", 0.0326, 0.2767, 0.7805], ["O", 0.0965, 0.0537, 0.1138], ["N", 0.531, 0.2186, 0.4316], ["N", 0.7123, 0.1128, 0.7413], ["O", 0.6654, 0.3255, 0.873], ["O", 0.2928, 0.2855, 0.2993], ["O", 0.7908, 0.9285, 0.6644], ["N", 0.9182, 0.374, 0.9297], ["Ga", 0.0569, 0.8489, 0.4235], ["Ga", 0.3709, 0.4639, 0.6419], ["Ga", 0.6763, 0.6833, 0.1792], ["Ga", 0.8472, 0.0505, 0.828], ["N", 0.9074, 0.9214, 0.922], ["O", 0.7326, 0.3228, 0.3414], ["O", 0.1543, 0.4149, 0.9198], ["O", 0.4663, 0.9063, 0.0571], ["N", 0.8031, 0.1329, 0.483], ["N", 0.1458, 0.8395, 0.8183], ["O", 0.6544, 0.0657, 0.274], ["Ga", 0.793, 0.3954, 0.8251], ["Ga", 0.9317, 0.5954, 0.7676], ["O", 0.142, 0.1352, 0.8511], ["O", 0.3179, 0.9048, 0.4202], ["Ga", 0.8623, 0.2792, 0.0503], ["Ga", 0.1872, 0.9975, 0.804], ["Ga", 0.8149, 0.1802, 0.636], ["Ga", 0.298, 0.751, 0.4379], ["La", 0.1083, 0.607, 0.2489], ["La", 0.2856, 0.0124, 0.0934], ["O", 0.8473, 0.3288, 0.6806], ["O", 0.1018, 0.0011, 0.4273]]}, "run_times": ["r²SCAN and HSE06 on the channel's crystal in our DFT code (4 atoms): 11 s on 16 vCPUs (Intel Xeon).", "melt, quench and vibrations of the glass with PET-MAD, 6 runs (115 atoms): 2,557 to 3,181 s each on 4 vCPUs (AMD EPYC).", "r²SCAN relaxation of the glass in our DFT code, 6 runs (115 atoms): 214 to 681 s each on 16 vCPUs (Intel Xeon).", "levels of the glass in our DFT code, once with HSE06 and twice with dielectric-dependent PBE0, 6 runs (115 atoms): 589 to 1,550 s each on 16 vCPUs (Intel Xeon).", "melt and quench of the insulator on the channel with PET-MAD, 10 runs (303 atoms): 1,294 to 3,641 s each on 16 vCPUs (AMD EPYC).", "r²SCAN relaxation of the stack in our DFT code, 10 runs (393 atoms): 434 to 1,323 s each on 16 vCPUs (Intel Xeon)."]}